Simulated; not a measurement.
{"material": "amorphous B₇₀Na₃₀ oxide", "nominal_atomic_percent": {"B": 31.82, "Na": 13.64, "O": 54.55}, "how_its_cells_were_made": "The learned potential PET-MAD-S 1.6 cooled 6 melts of about 100 atoms (starting temperature 2400 to 2700 K) at 66 to 75 K/ps, with its pressure corrected to DFT's, to 45% of their starting temperature, and then to 300 K in a few ps. VASP, in r²SCAN+rVV10 without spin, then relaxed each glass's atoms and volume at 0 K. Springs kept the hot anions from pairing. So fast a quench leaves more disorder than a real glass has, and the composition may really crystallise or unmix.", "caution": "Some of these results are doubtful; see the notes after them.", "cell": "Number 3 of 6. One cell's values scatter about the glass's.", "atoms_in_the_cell": {"B": 31, "Na": 13, "O": 53}, "structure": {"method": "A learned potential's quench, last relaxed in r²SCAN+rVV10 by our DFT code.", "cubic_cell_side_angstrom": 10.374, "positions_angstrom": {"B": [[9.01, 0.61, 1.04], [1.75, 0.66, 10.25], [2.43, 2.47, 1.33], [9.75, 8.61, 7.93], [6.14, 2.47, 6.53], [5.36, 6.85, 9.15], [7.01, 1.35, 1.91], [4.58, 5.63, 3.15], [8.49, 0.16, 8.95], [8.66, 7.26, 4.53], [3.11, 5.87, 9.88], [9.73, 4.03, 9.02], [2.32, 7.04, 1.49], [3.28, 8.35, 6.14], [3.18, 6.15, 7.4], [4.22, 4.07, 6.54], [5.42, 8.64, 7.42], [9.19, 8.79, 1.3], [2.6, 4.76, 1.66], [5.48, 9.86, 2.35], [3.13, 7.74, 3.58], [9.26, 4.93, 4.19], [6.14, 0.72, 8.14], [2.11, 9.81, 5.19], [6.81, 7.78, 1.72], [0.61, 8.8, 10.16], [7.1, 5.88, 3.19], [4.64, 1.59, 1.76], [7.47, 7.5, 8.17], [10.18, 8.91, 5.43], [3.92, 0.58, 3.81]], "Na": [[3.46, 1.16, 7.26], [1.31, 10.07, 2.58], [9.9, 3.55, 1.97], [6.12, 3.07, 3.92], [2.04, 3.14, 4.44], [6.79, 9.87, 4.99], [9.21, 2.55, 6.06], [0.41, 6.09, 6.91], [8.6, 6.32, 0.1], [5.24, 4.05, 0.49], [5.74, 6.53, 5.56], [2.8, 9.01, 8.79], [2.12, 3.37, 8.69]], "O": [[10.05, 3.89, 4.41], [5.37, 10.09, 7.68], [6.81, 0.18, 2.56], [4.63, 5.92, 9.8], [9.47, 10.02, 1.91], [7.4, 7.05, 4.07], [4.23, 5.45, 6.84], [5.7, 8.45, 2.03], [9.4, 4.25, 10.21], [10.19, 8.07, 0.7], [6.81, 8.2, 7.21], [2.16, 1.04, 9.08], [8.32, 1.7, 1.49], [3.97, 4.83, 2.28], [1.95, 3.51, 2.09], [7.92, 8.4, 1.14], [8.17, 4.87, 3.31], [2.64, 7.23, 6.78], [3.72, 2.34, 0.93], [4.79, 7.93, 8.55], [5.72, 2.01, 7.79], [2.55, 5.72, 8.53], [6.97, 6.41, 1.83], [9.5, 6.2, 4.81], [6.75, 6.68, 9.05], [8.82, 7.5, 8.34], [0.5, 8.61, 8.85], [6.02, 2.24, 1.65], [4.0, 6.72, 3.79], [1.48, 1.53, 0.98], [10.3, 8.32, 6.63], [7.22, 0.63, 8.98], [2.74, 4.7, 0.22], [2.73, 8.42, 4.7], [0.69, 9.8, 4.9], [9.26, 0.36, 10.09], [3.14, 3.32, 6.54], [5.83, 5.28, 3.61], [4.2, 1.78, 3.21], [7.03, 1.86, 5.77], [4.75, 9.89, 3.69], [9.08, 8.57, 4.64], [2.69, 0.54, 4.46], [9.02, 9.89, 7.9], [1.83, 5.9, 2.08], [5.5, 3.65, 6.13], [10.11, 3.85, 7.83], [4.69, 8.37, 6.2], [1.48, 9.71, 0.31], [4.7, 0.21, 1.41], [2.67, 7.12, 0.18], [2.56, 8.1, 2.39], [2.6, 9.61, 6.5]]}}, "density": {"method": "The volume that VASP's r²SCAN+rVV10 gave after the learned potential's quench.", "known_error": "It was 4% from the measured density (root mean square) in 45 oxide glasses and dense films.", "g_per_cm3": 2.2}, "thermal_conductivity": {"method": "Calculated by the harmonic theory of Allen and Feldman, in r²SCAN+rVV10 without spin, by our plane-wave PAW DFT code. That relaxed the cell's atoms again at its volume, to 0.003 eV/Å, and found its force constants by perturbation theory, at 500 eV and Γ. They were interpolated to 4×4×4 wavevectors, with the long-ranged forces of the Born charges. A mode's diffusivity sums its couplings to the others by the heat flux, and we gave that sum's delta function a Gaussian's standard deviation of 1.9 meV, which is four spacings of the lower half of the modes. The modes have Bose–Einstein statistics, and the structure is frozen at every temperature. Anharmonicity, the long free paths of sound waves, any electrons' heat and a film's interfaces are left out.", "known_error": "It usually reads low, and it failed its check on films. For about 55 bulk oxide glasses at room temperature, it gave a median 0.8 of the measured value, and 0.65 to 1.1 for eight in ten. About a quarter of those were measured as diffusivities, which we multiplied by our own heat capacities. For 19 oxide and nitride films the median was 0.8 too, but that range was 0.5 to 1.6, and it predicted the changes between one laboratory's films no better than assuming none. In–Zn and In–Ga–Zn oxides read 0.45 to 0.75, and no oxide of Hf or Zr could be checked. Other temperatures are nearly unchecked, and the cold values can be much lower still, as Si₃N₄'s was at 100 K.", "at_300_k_w_per_m_k": 0.683, "along_x_y_and_z_at_300_k_w_per_m_k": [0.733, 0.635, 0.682], "by_temperature_w_per_m_k": {"100 K": 0.344, "150 K": 0.458, "200 K": 0.547, "250 K": 0.621, "300 K": 0.683, "400 K": 0.78, "500 K": 0.848, "600 K": 0.897}}, "dielectric_response": {"method": "Perturbation theory in r²SCAN+rVV10 by our DFT code, on a shifted 2×2×2 mesh, with the ions' part from the harmonic modes at Γ. One soft mode can dominate that part in a cell.", "known_error": "These weren't themselves checked against measurements. In 356 oxide cells both constants were a median 2% above those of a method in VASP, whose static constant erred by about 25% against measured oxides. That one was 1.6 to 1.8 times too high for five of nine films with much La or Zr, and only 0.4 to 0.6 of the four highest measured constants, those of Nb₂O₅, SrTa₂O₆, LaLuO₃ and a bismuth borate.", "electronic_dielectric_constant": 2.24, "static_dielectric_constant": 5.36, "mean_born_charges_e": {"B": 2.13, "Na": 1.09, "O": -1.51}}, "notes_on_the_results": {"caution": ["In this cell, as last relaxed in r²SCAN+rVV10 by our DFT code, boron has only two neighbours within 2 Å at 1 of 31 sites. The learned potential's fast quench often leaves such atoms, which a real glass needn't have. In r²SCAN+rVV10, cells with them typically have a harmonic mode at 1,800 to 2,100 cm⁻¹, which cells without them lack."]}, "run_times": ["r²SCAN+rVV10 relaxation, perturbation theory with a field and Allen–Feldman sums in our DFT code (97 atoms): 312 s on 16 vCPUs (AMD EPYC)."]}